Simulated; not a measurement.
{"fragment": "Cu(CH3C(O)CHC(CH2)O)", "formula": "CuC5H6O2", "face": "θ-CuAl₂(001)", "about": "Part of a network of reactions for the thermal atomic layer deposition of CuAl2 on itself. The slab was cut from the crystal at rev-vdW-DF2's lattice (a = 6.044, c = 4.870 Å), and is 7.1 Å thick, with its lowest 55% of atoms held and Al outermost. In rev-vdW-DF2 it had the lowest surface energy of 29 endings of 9 low-index faces that aren't polar, each in its smallest cell, at chemical potentials midway between those of the film's equilibria with its two neighbouring solids. In rev-vdW-DF2's tests of this slab with Cl, CO and an adatom, a finer k-mesh than the energies' moved an energy of adsorption by up to 0.07 eV (5.8%), a wider cell (where the site was the same) by 0.02 eV (1.8%), and more held layers by 0.10 eV (8.0%), where the percentages are of those energies' mean size. The film is taken to be this form of the crystal, though it may grow in another, or be amorphous.", "method": "Plane-wave PAW DFT. rev-vdW-DF2 made the structures and vibrations, from starts that learned potentials proposed, and r²SCAN+rVV10, optB88-vdW and RPBE are single points on those structures. optB88-vdW is close kin to rev-vdW-DF2, so their agreement shows little, and RPBE has no dispersion, so it binds large fragments too weakly. A star marks what is adsorbed. Each fragment is alone in its cell on a clean face, where a film that grows is crowded and rough. Energies are electronic, with no zero-point energy unless they say so. The slab is Al64Cu24, with its lowest 48 atoms held, in a cell of 1.46 nm² by 25 Å, with a dipole correction. Its k-mesh is 3×3 for structures and 3×3 for energies, which are extrapolated from a Gaussian smearing of 0.2 eV. Each energy had a search for lower electronic states. rev-vdW-DF2's also tested for a magnet, and the other methods have spin only where it found one. Free molecules and solids were relaxed in rev-vdW-DF2 too, in cells and meshes of their own, and each method has one cutoff for them and the slab. Atoms count as bonded within 1.22 times the sum of their covalent radii plus 0.1 Å, and hollows of different stacking aren't told apart. Wavenumbers are with the slab held still, so by the reduced mass the stretch of a bond to one of its atoms is too low, by up to about half where that atom is much the lighter.", "search": "The learned potential PET-MAD relaxed 112 starts, which were made by docking it at random sites. It then tried 96 changes to the lowest. Another learned potential relaxed 144 more starts. DFT relaxed 5 of the proposed structures.", "known_errors": ["Against 9 binding energies of H, O and small molecules on Ru, Rh and Ir, derived from measurements, the mean absolute error was 0.33 eV (29% of the mean size) in rev-vdW-DF2, 0.49 (43%) in r²SCAN+rVV10, 0.33 (29%) in optB88-vdW and 0.29 (25%) in RPBE. In rev-vdW-DF2, all of them were too strong. RPBE's error is mostly that of NH₃ and two alkanes, which it binds too weakly or not at all. In rev-vdW-DF2, 7 differences between them of over 0.2 eV (0.61 on average) were 25% off, and 100% had the right sign. So rev-vdW-DF2 missed our pass mark (0.2 eV and 25%, with differences under 50% off and 85% right in sign). Trends between faces are barely tested. No measured case had a halogen, a precursor or a large ligand, or was on Mo or a compound.", "In all 26 whole reactions that were checked against tabulated enthalpies (of metal halides, carbonyls and RuO₄), all four methods put the way from the gaseous precursor to the film too far uphill, by a mean 1.6 to 1.9 eV a molecule (47% to 57% of the mean size). Their spread doesn't show this error, and how it's shared among the steps is unknown.", "A random 75 early fragments were searched again, about three times as hard and from another seed. In rev-vdW-DF2 that found a state over 0.1 eV lower (3% of a mean formation energy) in 6 of them, by at most 0.8 eV. The larger ones among them had had about 50 to 65 starts on PET-MAD, where later ones have 112."], "first_starts_that_became_something_else_on_PET-MAD": {"Cu* + CH3C(O)CHC(CH2)O*": 7}, "formation_energy_eV": {"reaction": "Cu(solid) + 5 CH4(g) + 2 H2O(g) → Cu(CH3C(O)CHC(CH2)O)* + 9 H2(g)", "rev-vdW-DF2": 3.77, "r²SCAN+rVV10": 4.54, "optB88-vdW": 3.46, "RPBE": 5.56, "range": "2.10 eV, 48% of their mean size (1.08 eV without RPBE)", "signs": "agree"}, "in_rev-vdW-DF2": {"bonded": "Cu to 4 Al and 1 Cu; C to 1 Al; O to 1 Al (×2)", "bonds_to_the_slab_Å": {"Cu1–Cu(s)": [2.39], "Cu1–Al(s)": [2.42, 2.58, 2.6, 2.71], "C2–Al(s)": [2.15], "O6–Al(s)": [1.85], "O14–Al(s)": [1.88]}, "own_bonds_Å": {"C2–C5": 1.43, "C5–O6": 1.32, "C5–C7": 1.43, "C7–C9": 1.38, "C9–C10": 1.49, "Cu1–O14": 2.16, "C9–O14": 1.33}, "bader_charge_e": -2.33, "bader_charges_e": {"Cu1": -0.56, "C2": -0.5, "C5": 0.67, "O6": -1.35, "C7": -0.05, "C9": 0.62, "C10": 0.01, "O14": -1.32}, "work_function_eV": {"clean": 4.06, "with_it": 3.73}, "d_band_centre_of_the_bonded_atoms_when_clean_eV": -3.8, "largest_move_of_a_slab_atom_Å": 0.39, "poses_and_their_eV_above_it_on_the_structures_mesh": [["Cu to 4 Al and 1 Cu; C to 1 Al; O to 1 Al (×2)", 0.0], ["Cu to 4 Al and 1 Cu; C to 1 Al (×2); O to 1 Al; O to 2 Al", 0.21], ["Cu to 4 Al and 1 Cu; C to 1 Al; O to 1 Al (×2)", 0.31], ["Cu to 3 Al; C to 1 Al; O to 1 Al (×2)", 0.47], ["Cu to 3 Al and 1 Cu; C to 1 Al (×2); O to 1 Al", 0.54]], "structure_Å": "Cu1 0.00 0.00 1.31; C2 4.38 4.58 2.37; H3 5.18 4.18 3.01; H4 4.31 5.68 2.42; C5 3.13 3.89 2.48; O6 2.05 4.37 1.90; C7 3.06 2.62 3.13; H8 3.86 2.40 3.83; C9 2.07 1.66 3.01; C10 2.04 0.46 3.89; H11 2.21 -0.45 3.29; H12 2.78 0.51 4.70; H13 1.03 0.36 4.34; O14 1.12 1.68 2.08; Cu(s) 0.09 0.26 -1.06; Al(s) 1.06 2.28 0.30; Al(s) 2.15 -0.79 0.07; Al(s) -1.97 1.19 0.13; Al(s) -0.90 -1.93 0.18; Al(s) 5.01 4.28 0.33; Al(s) 2.01 5.21 0.25"}, "run_times": ["a search for a fragment's poses with the learned potential PET-MAD (102 atoms): 1,006 s on 16 vCPUs (AMD EPYC).", "relaxations with a learned potential, and not DFT (102 atoms): 31 s on one shared H100.", "rev-vdW-DF2 relaxation of a slab, 5 runs (102 atoms): 108 to 191 s each on 32 vCPUs (AMD EPYC).", "rev-vdW-DF2 relaxation of a slab (88 atoms): 45 s on 16 vCPUs (AMD EPYC).", "rev-vdW-DF2 single point on a slab, with a search for lower electronic states, 3 runs (88 to 102 atoms): 29 to 267 s each on 16 vCPUs (AMD EPYC).", "r²SCAN+rVV10 single point on a slab, with a search for lower electronic states, 2 runs (88 to 102 atoms): 112 to 152 s each on 16 vCPUs (AMD EPYC).", "optB88-vdW single point on a slab, with a search for lower electronic states, 2 runs (88 to 102 atoms): 32 to 74 s each on 16 vCPUs (AMD EPYC).", "RPBE single point on a slab, with a search for lower electronic states, 2 runs (88 to 102 atoms): 34 to 44 s each on 16 vCPUs (AMD EPYC).", "rev-vdW-DF2 force constants of an adsorbate by finite differences in the DFT code, 3 runs (102 atoms): 837 to 948 s each on 16 vCPUs (AMD EPYC)."]}